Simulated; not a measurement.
{"formula": "Ga4As3P", "space_group": "P-43m", "property": "Seebeck coefficient against doping and temperature", "of": {"carriers": "electrons"}, "method": {"name": "Boltzmann equation at a constant relaxation time, on HSE06's bands with spin–orbit coupling, as our own script fitted them to its levels and r²SCAN's", "program": "The DFT code and BoltzTraP2 26.3.1"}, "notes": ["BoltzTraP2 interpolated the bands from 134 k-points that symmetry leaves distinct, and misses further points near the edges by about 3 meV.", "Each mass is that of one parabolic band with as many electrons and the same conductivity or Seebeck coefficient.", "While one sign of carrier conducts, the coefficient depends on how the relaxation time changes with energy, and not on its length. The second set of values has scattering in proportion to the density of states, which in doped crystals missed measurements by more, nearly always falling short, and sometimes had the wrong sign.", "Doping only moves the Fermi level in the static crystal's bands, which is crude at 10²¹ per cm³. Phonon drag and polarons are left out, and whether the crystal can be so doped or so heated isn't calculated.", "The remaining notes are on the crystal's structure and ground state.", "The gap in r²SCAN is typically 20 to 30% too narrow, by our tests."], "caution": "Some of these results are doubtful; see the notes after them.", "structure": {"cell": {"a": 5.611}, "sites": [["Ga", "4e", 0.2457, 0.2457, 0.2457], ["As", "3c", 0, 0.5, 0.5], ["P", "1a", 0, 0, 0]], "relaxed_in": "r²SCAN", "starting_structure": "an ordered model of a disordered alloy, made by putting other elements into a structure from the Materials Project or the Crystallography Open Database and relaxing it with the learned potential PET-OMat"}, "values": {"net_doping_per_cm3": [1e+18, 1e+19, 1e+20, 1e+21], "seebeck_coefficient_microvolt_per_K": {"300 K": [-187, -94, -98, null], "600 K": [-368, -239, -177, -77], "900 K": [-547, -370, -238, -114]}, "seebeck_coefficient_with_scattering_by_density_of_states_microvolt_per_K": {"300 K": [-136, 2, 25, null], "600 K": [-231, -63, 38, -28], "900 K": [-332, -146, -6, -30]}, "conductivity_over_relaxation_time_1e18_per_ohm_m_s": {"300 K": [0.31, 2.4, 14, null], "600 K": [0.23, 1.9, 13, 97], "900 K": [0.15, 1.4, 12, 94]}, "undoped_seebeck_coefficient_microvolt_per_K": {"900 K": -469}, "undoped_seebeck_coefficient_with_scattering_by_density_of_states_microvolt_per_K": {"900 K": -853}, "undoped_conductivity_over_relaxation_time_1e18_per_ohm_m_s": {"900 K": 0.00024}, "undoped_carriers_of_each_sign_per_cm3": {"900 K": 1100000000000000.0}, "fermi_level_above_the_conduction_band_bottom_eV": {"300 K": [0.03, 0.16, 0.29, null], "600 K": [-0.05, 0.09, 0.25, 0.5], "900 K": [-0.19, 0.0, 0.2, 0.48]}, "conductivity_mass_in_electron_masses": {"300 K": [0.091, 0.12, 0.2, null], "600 K": [0.12, 0.15, 0.21, 0.29], "900 K": [0.18, 0.19, 0.23, 0.3]}, "seebeck_mass_in_electron_masses": {"300 K": [0.086, 0.16, 0.76, null], "600 K": [0.19, 0.31, 0.84, 1.3], "900 K": [0.51, 0.59, 0.95, 1.4]}, "highest_power_factor_over_relaxation_time_1e10_W_per_m_K2_s": {"300 K": 20, "600 K": 61, "900 K": 120}, "doping_at_that_power_factor_per_cm3": {"300 K": 4e+20, "600 K": 5e+20, "900 K": 1e+21}, "seebeck_coefficient_at_that_power_factor_microvolt_per_K": {"300 K": -67, "600 K": -105, "900 K": -114}, "with_a_coefficient_of_at_least_100_microvolt_per_K": {"highest_power_factor_over_relaxation_time_1e10_W_per_m_K2_s": {"300 K": 13}, "doping_at_that_power_factor_per_cm3": {"300 K": 9e+19}, "seebeck_coefficient_at_that_power_factor_microvolt_per_K": {"300 K": -100}}, "gap_of_these_bands_eV": 1.59}, "ground_state": {"method": "r²SCAN", "program": "dft", "energy_above_hull_meV_per_atom": 5, "magnetic_order": "none"}, "notes_on_the_results": {"notes": ["The bands are r²SCAN's, corrected by a fit to HSE06's own levels at 35 k-points. Near the edges the fit misses a point that is left out of it by about 3 meV, on average.", "The bands have a gap of 1.59 eV, against a gap of 1.19 eV in r²SCAN with spin–orbit coupling.", "Within 0.3 eV of their bottom, the conduction bands have minima at Γ (one valley), at R (one valley, shared by 3 bands, 0.21 eV higher), at R (one valley, 0.23 eV higher) and at Γ (one valley, shared by 2 bands, 0.29 eV higher). Valleys with a barrier of under 15 meV between them count as one.", "The undoped values hang on the gap, and the coefficient above all on the assumption that electrons and holes have the same relaxation time. At 900 K they hold only for a perfect crystal, since a real one's defects can outnumber so few carriers. At 900 K the coefficient can be tens of μV/K off, since the sums count no state over 18 kT from the Fermi level. At 300 and 600 K the gap is too wide for the sums to give them.", "A null Seebeck coefficient at one doping is where the Fermi level would lie over 0.5 eV beyond the gap, which wasn't calculated.", "The highest power factor is sought among the dopings of 10¹⁷ to 10²¹ per cm³ that give the coefficient the carriers' own sign, and leave the Fermi level within 0.5 eV of the gap. At 900 K it is still rising at one of those limits. At 300 K its coefficient is under 100 μV/K in size, so the carriers' own conduction of heat would leave a poor thermoelectric."], "on_the_method": {"known_error": "In our only tests with gaps over 1 eV in r²SCAN, on three oxides and TiCoSb, whose gaps reach 2.2 eV, it fell short of all 14 measured coefficients, typically by a third."}}, "run_times": {"this_property": ["r²SCAN+SOC single point with band energies, 3 runs (8 atoms, 54 k-points): from 20 s (bands at 4 k-points) to 33 s (bands at 19 k-points) on 4 vCPUs (Intel Xeon), summing to 79 s.", "r²SCAN+SOC single point with band energies, 2 runs (8 atoms, 54 k-points): 19 s (bands at 65 k-points) and 21 s (bands at 70 k-points) on 16 vCPUs (AMD EPYC).", "Gaussian-process model of a hybrid's correction to the bands, 3 runs: 1 to 2 s each on 4 vCPUs (AMD EPYC), summing to 5 s.", "HSE06+SOC single point with band energies, 2 runs (8 atoms, 3×3×3 k-mesh, light settings): 96 s (bands at 13 k-points) and 2.5 min (bands at 18 k-points) on 16 vCPUs (AMD EPYC).", "BoltzTraP2, band interpolation and Boltzmann transport (8 atoms, 20 bands, 134 irreducible k-points): 10 s on 4 vCPUs (AMD EPYC).", "BoltzTraP2, band interpolation and search for valleys (8 atoms, 20 bands, 134 irreducible k-points): 11 s on 4 vCPUs (AMD EPYC).", "Together these used 83 vCPU-minutes."]}}